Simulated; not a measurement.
{"formula": "Sr4MgSi2N6", "space_group": "Fddd", "property": "spin–orbit splittings at the band edges", "method": {"name": "r²SCAN with spin–orbit coupling", "program": "dft", "known_error": "In our tests on 11 semiconductors with no atom heavier than tellurium, r²SCAN's split-off energies were typically 5% under the measured ones (in Carrier and Wei, arXiv:cond-mat/0403409), while its gaps are usually too narrow, and its spin splittings have had only one test against measurement (Sakano et al., arXiv:1205.3005)."}, "notes": ["The bands, and so the gap, were made self-consistent with spin–orbit coupling, with no atom moved.", "The crystal has an inversion, which with time reversal keeps every level twofold, so no band's spins are split.", "Coordinates of k are in the reciprocal axes of the conventional cell.", "The remaining notes are on the crystal's structure and ground state.", "The gap in r²SCAN is typically 20 to 30% too narrow, by our tests."], "structure": {"origin_choice": 2, "cell": {"a": 7.737, "b": 10.449, "c": 19.828}, "sites": [["Sr", "16g", 0.125, 0.125, 0.2912], ["Sr", "16g", 0.125, 0.125, 0.4741], ["Mg", "8a", 0.125, 0.125, 0.125], ["Si", "16e", 0.4675, 0.125, 0.125], ["N", "16f", 0.125, 0.4979, 0.125], ["N", "32h", 0.0871, 0.3707, 0.4456]], "relaxed_in": "r²SCAN", "starting_structure": "a guess, made by putting other elements into another crystal's structure, and relaxing or resizing it with learned potentials"}, "values": {"r²SCAN_gap_without_the_coupling_eV": 2.49, "r²SCAN_gap_with_the_coupling_eV": 2.49, "valence_top_at": "near k = (0.47, 0.03, 0.03)", "conduction_bottom_at": "Γ", "valence_spin_splitting_meV": 0, "valence_spin_splitting_coefficient_α_eV_Å": 0, "conduction_spin_splitting_meV": 0, "conduction_spin_splitting_coefficient_α_eV_Å": 0}, "ground_state": {"method": "r²SCAN", "program": "dft", "energy_above_hull_meV_per_atom": 0, "magnetic_order": "none"}, "notes_on_the_results": {"notes": ["Without the coupling, neither edge is a threefold level that lies clear of the other bands, so no split-off energy is given."]}, "run_times": {"this_property": ["r²SCAN+SOC single point with band energies (26 atoms, 32 k-points, with a search for the band edges over many further k-points): 32 s on 16 vCPUs (AMD EPYC)."]}}